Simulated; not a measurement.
{"formula": "Mg2Hf2Rh3", "space_group": "R-3m", "property": "Bader charges", "method": {"name": "r²SCAN, with Bader's analysis of the density", "program": "our DFT code", "known_error": "In our tests on over 100 crystals, our DFT code's and VASP's mean charges of an element differed by 0.01 e in the median, and by about 0.3 e at most, in perchlorates, where our DFT code's match a calculation with all the electrons."}, "notes": ["Sites are numbered by element in the order of the structure's list, and are given only where an element's atoms differ by 0.05 e or more.", "A Bader charge is not an oxidation state: in a salt it's usually smaller, and in an alloy it also counts how the atoms share the space.", "Our own script averages the atoms' charges, and gives any maximum of the density on a bond between two like atoms of a non-metal or metalloid to those atoms.", "Electrons between the atoms, as in an electride, count as an atom's unless the density has a maximum there.", "The values leave out spin–orbit coupling."], "structure": {"cell": {"a": 4.528, "c": 21.406}, "sites": [["Mg", "6c", 0, 0, 0.1312], ["Hf", "6c", 0, 0, 0.3819], ["Rh", "3a", 0, 0, 0], ["Rh", "6c", 0, 0, 0.2584]], "relaxed_in": "r²SCAN", "starting_structure": "a calculated one from the Alexandria database"}, "values": {"mean_charges_e": {"Mg": 1.49, "Hf": 1.58, "Rh": -2.05}, "charges_of_unlike_sites_e": {"Rh1": -1.39, "Rh2": -2.38}, "mean_basin_volumes_Å3": {"Mg": 7.0, "Hf": 14.5, "Rh": 27.9}}, "ground_state": {"method": "r²SCAN", "program": "our DFT code", "energy_above_hull_meV_per_atom": 60, "magnetic_order": "none"}, "run_times": {"this_property": ["Our DFT code, r²SCAN single point with Bader charges (7 atoms, 864 k-points): 21 s on 4 vCPUs (AMD EPYC)."]}}